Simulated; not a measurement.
{"formula": "Rb2Si4O9", "space_group": "P6_3/m", "property": "Seebeck coefficient against doping and temperature", "of": {"carriers": "electrons"}, "method": {"name": "Boltzmann equation at a constant relaxation time, on HSE06's bands with spin–orbit coupling, as our own script fitted them to its levels and r²SCAN's", "program": "The DFT code and BoltzTraP2 26.3.1", "known_error": "In our only tests with gaps over 1 eV in r²SCAN, on three oxides and TiCoSb, whose gaps reach 2.2 eV, it fell short of all 14 measured coefficients, typically by a third. Our checks add no k-points between the lines that a note describes, so a value can occasionally be off by several times what they show, above all where many bands cross near an edge, as in a supercell."}, "notes": ["Each mass is that of one parabolic band with as many electrons and the same conductivity or Seebeck coefficient.", "The values without an axis are for grains of all orientations side by side.", "While one sign of carrier conducts, the coefficient depends on how the relaxation time changes with energy, and not on its length. The second set of values has scattering in proportion to the density of states, which in doped crystals missed measurements by more, nearly always falling short, and sometimes had the wrong sign.", "The highest power factor is sought among the dopings of 10¹⁷ to 10²¹ per cm³ that give the coefficient the carriers' own sign, and leave the Fermi level within 0.5 eV of the gap.", "Doping only moves the Fermi level in the static crystal's bands, which is crude at 10²¹ per cm³. Phonon drag and polarons are left out, and whether the crystal can be so doped or so heated isn't calculated.", "The remaining notes are on the crystal's structure and ground state.", "The gap in r²SCAN is typically 20 to 30% too narrow, by our tests."], "caution": "Some of these results are doubtful; see the notes after them.", "structure": {"cell": {"a": 6.741, "c": 9.555}, "sites": [["Rb", "4f", "1/3", "2/3", 0.0591], ["Si", "2b", 0, 0, 0], ["Si", "6h", 0.3671, 0.1406, 0.25], ["O", "6h", 0.5009, 0.4232, 0.25], ["O", "12i", 0.0376, 0.8038, 0.6065]], "relaxed_in": "r²SCAN", "starting_structure": "a calculated one from the Materials Cloud three-dimensional crystals database, as copied in the data set Massive Atomic Diversity"}, "values": {"net_doping_per_cm3": [1e+18, 1e+19, 1e+20, 1e+21], "seebeck_coefficient_microvolt_per_K": {"300 K": [-386, -197, -60, null], "600 K": [-476, -281, -111, null], "900 K": [-529, -333, -152, null]}, "seebeck_coefficient_with_scattering_by_density_of_states_microvolt_per_K": {"300 K": [-341, -157, -39, null], "600 K": [-429, -236, -77, null], "900 K": [-481, -285, -110, null]}, "seebeck_coefficient_by_axis_microvolt_per_K": {"a": {"300 K": [-386, -197, -60, null], "600 K": [-476, -281, -111, null], "900 K": [-529, -332, -151, null]}, "c": {"300 K": [-386, -197, -60, null], "600 K": [-477, -282, -112, null], "900 K": [-530, -334, -153, null]}}, "conductivity_over_relaxation_time_1e18_per_ohm_m_s": {"300 K": [0.064, 0.64, 6.2, null], "600 K": [0.063, 0.63, 6.1, null], "900 K": [0.061, 0.61, 6.0, null]}, "conductivity_over_relaxation_time_by_axis_1e18_per_ohm_m_s": {"a": {"300 K": [0.061, 0.6, 5.8, null], "600 K": [0.059, 0.59, 5.7, null], "900 K": [0.058, 0.57, 5.6, null]}, "c": {"300 K": [0.072, 0.71, 6.9, null], "600 K": [0.07, 0.7, 6.8, null], "900 K": [0.069, 0.69, 6.7, null]}}, "fermi_level_above_the_conduction_band_bottom_eV": {"300 K": [-0.05, 0.02, 0.17, null], "600 K": [-0.16, -0.03, 0.16, null], "900 K": [-0.28, -0.1, 0.14, null]}, "conductivity_mass_in_electron_masses": {"300 K": [0.44, 0.44, 0.46, null], "600 K": [0.45, 0.45, 0.46, null], "900 K": [0.46, 0.46, 0.47, null]}, "seebeck_mass_in_electron_masses": {"300 K": [0.43, 0.43, 0.44, null], "600 K": [0.44, 0.44, 0.44, null], "900 K": [0.44, 0.44, 0.44, null]}, "highest_power_factor_over_relaxation_time_1e10_W_per_m_K2_s": {"300 K": 2.8, "600 K": 7.6, "900 K": 14}, "doping_at_that_power_factor_per_cm3": {"300 K": 3e+19, "600 K": 7e+19, "900 K": 1e+20}, "seebeck_coefficient_at_that_power_factor_microvolt_per_K": {"300 K": -129, "600 K": -135, "900 K": -134}, "gap_of_these_bands_eV": 6.66}, "ground_state": {"method": "r²SCAN", "program": "dft", "energy_above_hull_meV_per_atom": 6, "magnetic_order": "none"}, "notes_on_the_results": {"notes": ["The bands are r²SCAN's, corrected by a fit to HSE06's own levels at 36 k-points. Near the edges the fit misses a point that is left out of it by about 1 meV, on average.", "The bands have a gap of 6.66 eV, against a gap of 5.60 eV in r²SCAN with spin–orbit coupling.", "Within 0.3 eV of their bottom, the conduction bands have minima at Γ (one valley).", "The sums count the calculated bands' states within 1.2 eV of the band edges, with BoltzTraP2's limit on the Fermi function's argument (fd._FD_XMAX) set to 60. For the second set, our script finds the mean squared velocity at each energy in bins of 0.005 meV, on up to eight randomly shifted k-meshes.", "BoltzTraP2 interpolated the bands from 279 k-points that symmetry leaves distinct, and misses further points near the edges by about 1 meV. The crystal's lattice planes lie up to 9.6 Å apart, so each k-point near a band edge was put on a line of 16 across the zone, at right angles to those planes. As a check, the sums were repeated with lines of half as many, and with a Fourier series that is smoother from one line to the next, each time with other random shifts. That changes the given tables of Seebeck coefficients and conductivities by 3% or less, with a coefficient's size taken as at least 86 μV/K and at most 500.", "A null Seebeck coefficient at one doping is where the Fermi level would lie over 0.5 eV beyond the gap, which wasn't calculated.", "The remaining notes are on the crystal's structure and ground state.", "The crystal lies 6 meV per atom above another structure of this formula, one built by analogy with a form of K₂Si₄O₉, in space group P-1."]}, "run_times": {"this_property": ["r²SCAN+SOC single point with band energies, 6 runs (30 atoms, 48 k-points): from 11 s (bands at 3 k-points) to 57 s (bands at 57 k-points) on 16 vCPUs (Intel Xeon), summing to 3.5 min.", "Gaussian-process model of a hybrid's correction to the bands, 3 runs: 1 to 2 s each on 4 vCPUs (Intel Xeon), summing to 4 s.", "HSE06+SOC single point with band energies, 5 runs (30 atoms, 18 k-points, bands at 6 k-points, light settings): 1.8 to 3.9 min each on 32 vCPUs (Intel Xeon), summing to 15 min.", "r²SCAN+SOC single point with band energies, 2 runs (30 atoms, 48 k-points, bands at 85 k-points): 2.2 to 2.6 min each on 16 vCPUs (Intel Xeon).", "BoltzTraP2, band interpolation and Boltzmann transport, 3 runs (30 atoms, 12 bands): from 36 s to 43 s (both of those: 279 irreducible k-points) on 4 vCPUs (Intel Xeon), summing to 1.9 min.", "BoltzTraP2, band interpolation and search for valleys (30 atoms, 12 bands, 115 irreducible k-points): 4 s on 4 vCPUs (Intel Xeon).", "Together these used 10 vCPU-hours."]}}